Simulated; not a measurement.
{"formula": "Mn3BrCl7", "space_group": "P3m1", "property": "electric field gradients and quadrupole couplings", "method": {"name": "r²SCAN+U+rVV10 (U = 1.7 eV on Mn)", "program": "dft", "known_error": "In our tests on 74 crystals, none a known magnet or with a U, 83 quadrupole couplings lay typically 10% from the measured ones, but small ones can be far off, and in four salts with nearly degenerate d orbitals Fe's Mössbauer splittings were mostly 1.6 to 3 times too large."}, "notes": ["The gradients are for atoms at rest. Vzz is the tensor's principal value of largest size. A coupling is the size of eQVzz/h, for the isotope's tabulated quadrupole moment Q (Stone, IAEA, INDC(NDS)-0833, 2021). A site's number counts its element's sites in the structure's order.", "The gradients are those of the magnetic state, whose order, uneven filling of the orbitals or slight distortion can give a site a gradient or an asymmetry that the structure's symmetry forbids. Where it makes a site's atoms differ, the largest is given. An NQR line leaves out the hyperfine field of that order, which would split it.", "The remaining notes are on the crystal's structure and ground state.", "r²SCAN+U+rVV10 can choose the wrong magnetic order, or give one to a crystal that really has none."], "caution": "Some of these results are doubtful; see the notes after them.", "values": {"sites": {"Mn": {"Vzz_1e21_V_per_m2": -1.12, "asymmetry": 0.2, "isotope": "55Mn", "quadrupole_coupling_size_MHz": 8.93, "highest_NQR_line_MHz": 2.66}, "Br": {"Vzz_1e21_V_per_m2": -2.86, "asymmetry": 0.0, "isotope": "79Br", "quadrupole_coupling_size_MHz": 21.3, "highest_NQR_line_MHz": 10.7}, "Cl1": {"Vzz_1e21_V_per_m2": -1.94, "asymmetry": 0.0, "Vzz_axis": "along c", "isotope": "35Cl", "quadrupole_coupling_size_MHz": 3.84, "highest_NQR_line_MHz": 1.92}, "Cl2": {"Vzz_1e21_V_per_m2": -15.4, "asymmetry": 0.59, "Vzz_axis": "at 89° to its shortest bond (to Mn)", "isotope": "35Cl", "quadrupole_coupling_size_MHz": 30.4, "highest_NQR_line_MHz": 16.0}, "Cl3": {"Vzz_1e21_V_per_m2": -15.1, "asymmetry": 0.62, "Vzz_axis": "at 89° to its shortest bond (to Mn)", "isotope": "35Cl", "quadrupole_coupling_size_MHz": 29.8, "highest_NQR_line_MHz": 15.8}}}, "structure": {"cell": {"a": 7.165, "c": 5.991}, "sites": [["Mn", "3d", 0.1678, 0.8322, 0], ["Br", "1a", 0, 0, 0.284], ["Cl", "1b", "1/3", "2/3", 0.7454], ["Cl", "3d", 0.4911, 0.5089, 0.2173], ["Cl", "3d", 0.8412, 0.1588, 0.7875]], "relaxed_in": "r²SCAN+U+rVV10 (U = 1.7 eV on Mn)", "starting_structure": "a calculated one from the Alexandria database"}, "ground_state": {"method": "r²SCAN+U+rVV10", "program": "dft", "energy_above_hull_meV_per_atom": 80, "magnetic_order": "ferromagnetic", "kind_of_order_is_decided_in_this_method": false}, "notes_on_the_results": {"notes": ["By Löwdin's projections, Cl1's p orbital along the axis of Vzz holds 1.88 electrons, and the two across it 1.86 each on average; Cl2's p orbital along the axis of Vzz holds 1.96 electrons, and the two across it 1.75 each on average; Cl3's p orbital along the axis of Vzz holds 1.96 electrons, and the two across it 1.76 each on average. These counts move charge from anions to cations, so they compare only between sites with like neighbours, and to about 0.03 electron. In our tests such counts followed large changes of a gradient, but not always those of about 10%.", "At Mn and Br, a coarser mesh of k-points may change the gradient by up to a quarter, or by 0.04 × 10²¹ V/m² where it is small.", "The remaining notes are on the crystal's structure and ground state.", "The magnetic order is undecided, since the lowest states are too close to rank with confidence.", "The electrons with a U may settle in several states, and this is the lowest that a search found in this cell.", "The crystal comes out as a metal with its U, which suits insulators: a U favours moments, and an order of charges or orbitals that would open a gap can be missed."]}, "run_times": {"this_property": ["r²SCAN+U+rVV10 single point with electric field gradients, 2 runs (11 atoms, spin-polarised): 60 s (432 k-points) and 2.1 min (825 k-points) on 16 vCPUs (Intel Xeon).", "r²SCAN+U+rVV10 single point (11 atoms, 480 k-points, spin-polarised): 95 s on 16 vCPUs (Intel Xeon).", "Together these used 75 vCPU-minutes."]}}